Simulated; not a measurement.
{"material": "amorphous SiO₂/largely crystalline HfO₂ with an oxide layer of 75% Sr and 25% B", "family": "dipole layers between amorphous silica and largely crystalline hafnia", "design": {"dopant": "B", "codopant": "Sr", "share": 75}, "added_cations_1e14_per_cm2": {"B": 1.81, "Sr": 5.44}, "method": "Learned potentials made this structure. NEP89 quenched the two films, and PET-MAD relaxed them, and then, with every mass set to 25 u, melted the middle of the stack at 5000 K, held it at 3200 K for 4.5 ps, cooled it to 1400 K in 9 ps and then to 100 K, and relaxed it. r²SCAN in our DFT code at 500 eV (PAW, Γ point, dipole correction) then relaxed it for up to 12 steps, towards 0.12 eV/Å. Atoms tagged 0 stayed where the potentials put them, and those tagged 2 moved as one body. The undoped stacks' and crystalline oxides' values were calculated beforehand in our DFT code, with the same PAW files. A threshold shift is the vacuum step of a blank, which is the same stack with a layer of HfO₂, less this stack's.", "check_against_measurements": {"summary": "This method missed its check against measured shifts twice. At first, against the stack with no layer, only three of La, Al, Y, Mg and Sc had the right sign, where four were asked. The blank was brought in after that, and Ti, Ta, Sr and three lanthanides were tried, the last with Y standing in for them in the melt. Differences between layers were then 0.32 V off (root mean square), where 0.25 was allowed and predicting no change gives 0.44. Against the blank, ten of the 11 shifts were too negative, and two of the three measured as positive weren't reproduced. The most negative shift was about twice the largest reported for it, and for the four new elements with negative measured shifts, differences were no better than predicting none. So the check supports a large change's direction, and not its size. Most measured doses are unknown, and two values are inferred from abstracts. The other elements, and the gap, thickness and energy, are unchecked.", "properties": {"threshold shift": {"bar": "missed, with differences between layers 0.32 V off, where 0.25 was allowed and predicting no change gives 0.44, and two of three measured positive shifts not reproduced", "least_change_taken_as_resolved": "0.75 V"}}}, "limits": "There is no silicon channel, gate metal or fixed charge, and the layer was put at the interface by hand. The potentials have no explicit long-range electrostatics. PET-MAD's energies favour large dipoles more than r²SCAN's do, so it probably exaggerates differences between layers. The slab's free faces can set its gap. The melt's height is fixed by an assumed volume for each oxide, which the added thickness mostly repeats.", "zero_of_the_shifts": "The blank only adds HfO₂ to HfO₂, which should shift nothing, yet its vacuum step lies 0.26 ± 0.05 V from that of the stack with no layer, for an unknown cause. So the zero of these shifts is unsure by about that much, and those from the blank were mostly more negative than the measured ones.", "cells": 127, "threshold_shift_V": {"mean": -0.932, "standard_error": 0.089}, "added_thickness_angstrom": {"mean": 2.356, "standard_error": 0.019}, "slab_gap_r2SCAN_plus_HSE06_opening_eV": {"mean": 4.722, "standard_error": 0.065}, "energy_per_cation_from_crystalline_oxide_eV": {"mean": -0.933, "standard_error": 0.033}, "single_cells_shifts_V": [-0.56, -0.0, -0.37, -4.12, -0.82, -0.44, 0.65, -2.77, -0.83, -0.97, 0.15, -0.21, -2.24, 0.35, 0.4, -1.3, -1.17, -1.53, -0.92, -1.46, -1.11, -2.0, 0.64, -1.9, 0.75, -0.85, 0.68, -0.35, -1.1, 0.26, -0.92, -2.03, -1.0, -1.36, -0.09, -0.62, -0.14, -0.47, -1.83, -2.03, -0.61, -1.57, -2.34, -2.34, -1.63, -0.78, -0.94, 1.17, 0.13, -0.43, -1.02, -0.99, -0.02, -2.41, 0.16, -1.66, -1.65, -0.38, 0.46, -2.53, -1.92, -0.98, 0.26, -0.2, -1.05, -1.8, -0.45, -1.23, -0.69, -0.27, -2.31, -0.91, -1.4, 0.74, -1.47, 0.38, -1.73, -1.81, -0.49, -1.75, -0.24, -0.97, -1.43, -1.11, -0.73, -0.02, -1.59, -0.65, -1.92, -3.49, -0.85, -1.41, 0.42, -1.66, -1.49, 0.0, 0.28, -2.54, -0.57, -3.1, -1.33, 0.03, -0.3, -0.09, -2.01, -0.44, -0.46, -2.81, -1.93, -0.84, -0.84, -0.45, -0.4, 0.19, -1.72, -2.21, -0.89, -2.05, -2.03, -2.62, 0.73, -0.12, -0.91, 0.48, -0.13, 0.96, -1.06], "report": "Means over 127 cells, each ± its standard error. Learned potentials melted, quenched and relaxed them, and r²SCAN relaxed their middles further.\nLeft out: 1 because an atom of the melt reached an outer face.\nThreshold shift from the blank: −0.93 ± 0.09 V. Single cells scatter by 1.00 V, with quartiles of −1.65, −0.91 and −0.21 V.\nThat is a dipole of −0.34 ± 0.03 D for each added cation, counted positive where the hafnia's side is positive.\nFrom the stack with no layer, the shift would be −0.66 ± 0.09 V. The check against measurements didn't settle which zero is better.\nFormal ionic charges on the same atoms, with no electronic screening, would give −0.88 ± 0.31 V from the blank.\nIn 4 of the cells, HSE06 at fixed atoms moves the shift by −0.02 ± 0.03 V. That isn't included.\nNo measured shift was compared for B.\nMeasured with Sr alone, in other stacks: the most negative of five caps of unknown dose (Kirsch et al., Applied Physics Letters, 2008), whose shifts were 0.25 to 0.6 V in size (Sivasubramani et al., VLSI Symposium 2007).\nB: effective coordination number 2.9, with B–O bonds of 1.38 Å. Of its oxygens, 27% also bind Si and 54% Hf. Its depths have a standard deviation of 1.9 Å.\nSr: effective coordination number 5.2, with Sr–O bonds of 2.52 Å. Of its oxygens, 50% also bind Si and 54% Hf. Its depths have a standard deviation of 1.9 Å.\nAgainst the stack with no layer, Si–O–Si bridges change by −0.9 ± 0.2 a cell, and oxygens on just one Si by +2.1 ± 0.3. Against the blank, whose HfO₂ itself opens about two bridges, they change by +1.1 ± 0.2 and −2.1 ± 0.3.\nThickness added to the stack with no layer: +2.36 ± 0.02 Å. The melt was held 2.44 Å taller, by an assumed 33.6 Å³ for each added cation with its oxygen, so this thickness mostly repeats an input.\nGap of the whole slab: 4.72 ± 0.07 eV, against 5.09 in the blank. It is r²SCAN's mean of 3.70 eV, plus the 1.02 eV that HSE06 adds in 4 of the cells.\nIn r²SCAN the highest filled state lies 94% on O, with 26% in the two unmelted outer layers. In r²SCAN the lowest empty state lies 53% on O, 33% on Hf, 10% on Si, with 64% in the two unmelted outer layers. A state's shares are as our DFT code divides it among the atoms, and another division would give other shares.\nEnergy to take in a cation from B₂O₃ (space group 152, relaxed in r²SCAN in VASP) and SrO (space group 225, relaxed in r²SCAN in VASP): −0.93 ± 0.03 eV. It includes what the fast quench leaves in the glass.\nr²SCAN's root mean square force on the melted atoms was 0.25 eV/Å before it relaxed them. The largest force left in a cell has a median of 0.10 eV/Å, and is at most 2.14.", "run_times": ["melt and quench of 2 cells with the learned potential PET-MAD, 64 runs (161 atoms): 2,542 to 6,473 s each on 4 vCPUs (AMD EPYC, Intel Xeon).", "r²SCAN relaxation in our DFT code, 127 runs (161 atoms): 115 to 875 s each on 16 vCPUs (AMD EPYC, Intel Xeon).", "HSE06 single point in our DFT code, 4 runs (161 atoms): 391 to 465 s each on 16 vCPUs (AMD EPYC)."]}